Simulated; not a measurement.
{"formula": "BaCdAsF", "space_group": "P4/nmm", "property": "infrared spectrum", "method": {"name": "r²SCAN, from the harmonic vibrations at Γ and the Born charges", "program": "dft", "known_error": "In our tests of r²SCAN on 200 measured infrared and Raman lines of 41 crystals, half of the frequencies were within 1.6% and nine in ten within 7%, soft ones worst, but no intensity was compared with a measurement."}, "notes": ["By symmetry, the optical modes are 2A1g + 2B1g + 4Eg, seen in Raman spectra alone; and 3A2u + 3Eu, seen in infrared spectra alone.", "Only a few kinds of bond are examined in naming a mode's motion, so it may also stretch others.", "The lines are at their harmonic, transverse frequencies. Stability away from Γ wasn't calculated. Intensities are areas, averaged over directions and for a mole of the formula as it's written. A relative one has the largest as 100, and is null where symmetry forbids the line. Brackets give the direction of the field that is absorbed. Only the main shares of the kinetic energy are given.", "The remaining notes are on the crystal's structure and ground state.", "The gap in r²SCAN is typically 20 to 30% too narrow, by our tests."], "values": {"infrared_active_lines": 6, "strongest_line_cm-1": 123, "its_intensity_km_per_mol": 462, "total_intensity_km_per_mol": 1244, "highest_polar_longitudinal_frequency_cm-1": 327, "lines": [{"frequency_cm-1": 57, "symmetry": "Eu (⊥ c)", "relative_intensity": 0, "raman_active": false, "kinetic_energy": "Ba 46%, Cd 43%"}, {"frequency_cm-1": 74, "symmetry": "A2u (∥ c)", "relative_intensity": 10, "raman_active": false, "kinetic_energy": "Ba 54%, As 23%, Cd 22%"}, {"frequency_cm-1": 74, "symmetry": "Eg", "relative_intensity": null, "raman_active": true, "kinetic_energy": "Ba 46%, As 32%, Cd 21%"}, {"frequency_cm-1": 88, "symmetry": "B1g", "relative_intensity": null, "raman_active": true, "kinetic_energy": "Cd 100%", "motion": "stretches Cd–As"}, {"frequency_cm-1": 91, "symmetry": "Eg", "relative_intensity": null, "raman_active": true, "kinetic_energy": "Ba 51%, Cd 31%, As 17%"}, {"frequency_cm-1": 123, "symmetry": "Eu (⊥ c)", "relative_intensity": 100, "raman_active": false, "kinetic_energy": "As 72%, Cd 24%", "motion": "stretches Cd–As"}, {"frequency_cm-1": 123, "symmetry": "A1g", "relative_intensity": null, "raman_active": true, "kinetic_energy": "Ba 95%"}, {"frequency_cm-1": 151, "symmetry": "Eg", "relative_intensity": null, "raman_active": true, "kinetic_energy": "As 51%, Cd 48%", "motion": "stretches Cd–As"}, {"frequency_cm-1": 169, "symmetry": "A2u (∥ c)", "relative_intensity": 35, "raman_active": false, "kinetic_energy": "As 43%, Cd 41%, F 15%", "motion": "stretches Cd–As"}, {"frequency_cm-1": 171, "symmetry": "A1g", "relative_intensity": null, "raman_active": true, "kinetic_energy": "As 95%", "motion": "stretches Cd–As"}, {"frequency_cm-1": 198, "symmetry": "Eu (⊥ c)", "relative_intensity": 64, "raman_active": false, "kinetic_energy": "F 89%", "motion": "stretches Ba–F"}, {"frequency_cm-1": 200, "symmetry": "B1g", "relative_intensity": null, "raman_active": true, "kinetic_energy": "F 100%", "motion": "stretches Ba–F"}, {"frequency_cm-1": 238, "symmetry": "Eg", "relative_intensity": null, "raman_active": true, "kinetic_energy": "F 98%", "motion": "stretches Ba–F"}, {"frequency_cm-1": 255, "symmetry": "A2u (∥ c)", "relative_intensity": 59, "raman_active": false, "kinetic_energy": "F 78%", "motion": "stretches Ba–F"}]}, "structure": {"origin_choice": 2, "cell": {"a": 4.426, "c": 9.58}, "sites": [["Ba", "2c", 0.25, 0.25, 0.3467], ["Cd", "2a", 0.75, 0.25, 0], ["As", "2c", 0.25, 0.25, 0.8237], ["F", "2b", 0.75, 0.25, 0.5]], "relaxed_in": "r²SCAN", "starting_structure": "a calculated one from the Materials Project"}, "ground_state": {"method": "r²SCAN", "program": "dft", "energy_above_hull_meV_per_atom": 0, "magnetic_order": "none"}, "notes_on_the_results": {"notes": ["The Born charges, as means over directions and each element's atoms, are 3.08 for Ba, 1.69 for Cd, −2.86 for As and −1.90 for F. A line's dipole needn't follow from the mean Born charges, since their principal values run from 0.59 to 2.23 for Cd, from −3.50 to −1.60 for As and from −2.62 to −1.55 for F."]}, "run_times": {"this_property": ["r²SCAN DFPT Γ-point phonons, permittivity and Born charges with their ground state (8 atoms, 128 k-points, 432-point k-mesh for the density and further k-points of its own for the field's response): 46 s on 16 vCPUs (AMD EPYC)."]}}